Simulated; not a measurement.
{"formula": "SrNiRuAs2", "space_group": "I-4m2", "property": "band gap", "method": {"name": "HSE06, without phonons or spin–orbit coupling", "program": "dft", "known_error": "In our tests HSE06 closed several narrow gaps, of up to 0.3 eV, and an optical one of 0.75 eV. A zero can also be false where the real crystal has a lower symmetry."}, "notes": ["The run keeps the crystal's symmetry, so it could miss a gap that needs orbitals or charges to order.", "An atomic sphere holds only a third to three quarters of a 4d or 5d ion's spin."], "caution": "Some of these results are doubtful; see the notes after them.", "structure": {"cell": {"a": 3.973, "c": 12.207}, "sites": [["Sr", "2a", 0, 0, 0], ["Ni", "2c", 0, 0.5, 0.25], ["Ru", "2d", 0, 0.5, 0.75], ["As", "4e", 0, 0, 0.3593]], "relaxed_in": "r²SCAN", "starting_structure": "a calculated one from the Open Quantum Materials Database"}, "values": {"band_gap_eV": 0.0, "sizes_of_the_largest_moments_within_atomic_spheres_μB": {"Ni": 0.52, "Ru": 0.24}}, "ground_state": {"method": "r²SCAN", "program": "dft", "energy_above_hull_meV_per_atom": 47, "band_gap_eV": 0.0, "magnetic_order": "ferromagnetic", "kind_of_order_is_decided_in_this_method": false}, "notes_on_the_results": {"notes": ["Neither spin has a gap at the Fermi level in HSE06.", "HSE06's run for the gap ends with other moments than the ground state's: the net moment per formula unit goes from 0.48 to 0.83 μB.", "The remaining notes are on the crystal's structure and ground state.", "The magnetic order is undecided, since the lowest states are too close to rank with confidence. DFT often gives a metal weak moments that the real one lacks, so this one's may not be real."]}, "run_times": {"this_property": ["HSE06 single point with band energies (5 atoms, 147 k-points, bands at 11 k-points, spin-polarised): 40 s on 16 vCPUs (AMD EPYC)."]}}